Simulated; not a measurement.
{"formula": "Ni2O3", "space_group": "Ia-3", "property": "electric field gradients and quadrupole couplings", "method": {"name": "r²SCAN+U (U = 2.4 eV on Ni)", "program": "our DFT code", "known_error": "In our tests on 74 crystals, none a known magnet or with a U, 83 quadrupole couplings lay typically 10% from the measured ones, but small ones can be far off, and in four salts with nearly degenerate d orbitals Fe's Mössbauer splittings were mostly 1.6 to 3 times too large."}, "notes": ["The gradients are for atoms at rest. Vzz is the tensor's principal value of largest size. A coupling is the size of eQVzz/h, for the isotope's tabulated quadrupole moment Q (Stone, IAEA, INDC(NDS)-0833, 2021). A site's number counts its element's sites in the structure's order.", "The gradients are those of the magnetic state, whose order, uneven filling of the orbitals or slight distortion can give a site a gradient or an asymmetry that the structure's symmetry forbids. Where it makes a site's atoms differ, the largest is given. An NQR line leaves out the hyperfine field of that order, which would split it.", "The remaining notes are on the crystal's structure and ground state.", "r²SCAN+U can choose the wrong magnetic order, or give one to a crystal that really has none."], "caution": "Some of these results are doubtful; see the notes after them.", "values": {"sites": {"Ni1": {"Vzz_1e21_V_per_m2": 0.43, "asymmetry": 0.0, "isotope": "61Ni", "quadrupole_coupling_size_MHz": 1.68, "highest_NQR_line_MHz": 0.842}, "Ni2": {"Vzz_1e21_V_per_m2": 3.41, "asymmetry": 0.39, "isotope": "61Ni", "quadrupole_coupling_size_MHz": 13.4, "highest_NQR_line_MHz": 6.86}, "O": {"Vzz_1e21_V_per_m2": 4.6, "asymmetry": 0.66, "Vzz_axis": "at 22° to its shortest bond (to Ni)", "isotope": "17O", "quadrupole_coupling_size_MHz": 2.85, "highest_NQR_line_MHz": 0.796}}}, "structure": {"cell": {"a": 9.108}, "sites": [["Ni", "8a", 0, 0, 0], ["Ni", "24d", 0.2865, 0, 0.25], ["O", "48e", 0.0886, 0.1341, 0.6414]], "relaxed_in": "r²SCAN+U (U = 2.4 eV on Ni)", "starting_structure": "a guess, made by putting other elements into another crystal's structure, and relaxing or resizing it with learned potentials"}, "ground_state": {"method": "r²SCAN+U", "program": "our DFT code", "energy_above_hull_meV_per_atom": 81, "magnetic_order": "ferromagnetic"}, "notes_on_the_results": {"notes": ["By Löwdin's projections, O's p orbital along the axis of Vzz holds 1.59 electrons, and the two across it 1.70 each on average. These counts move charge from anions to cations, so they compare only between sites with like neighbours, and to about 0.03 electron. In our tests an imbalance of under 0.2 electron followed the gradient poorly.", "The gradient at Ni1 and Ni2 is less sure than the known error says. In our repeats of gradients over 0.3 × 10²¹ V/m² that passed our other checks, our DFT code's and VASP's sizes differed by over a quarter at 17 of 48 sites of Ni and 12 of 44 of Ir, against 4% of all others.", "At Ni1 and Ni2, a coarser mesh of k-points may change the gradient by up to a quarter, or by 0.04 × 10²¹ V/m² where it is small.", "The remaining notes are on the crystal's structure and ground state.", "Another structure of this formula, one built by analogy with a form of Fe₂O₃, in space group R-3c, lies 25 meV per atom below the crystal.", "The Ni ions lie on a symmetry axis and, by a rough count from the net moment, may have their d level partly filled, and no run started from a Jahn–Teller distortion that alternates from ion to ion. So r²SCAN+U could have missed a gap that needs such a distortion, or an order of the orbitals or charges.", "The electrons with a U may settle in several states, and this is the lowest that a search found in this cell.", "The crystal comes out as a metal with its U, which suits insulators: a U favours moments, and an order of charges or orbitals that would open a gap can be missed."]}, "run_times": {"this_property": ["Our DFT code, r²SCAN+U single point with electric field gradients, 2 runs (40 atoms, spin-polarised): 63 s (6×6×6 k-mesh) and 73 s (256 k-points) on 16 vCPUs (AMD EPYC).", "Our DFT code, r²SCAN+U single point (40 atoms, 256 k-points, spin-polarised): 90 s on 16 vCPUs (AMD EPYC).", "Together these used 60 vCPU-minutes."]}}